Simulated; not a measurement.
{"formula": "Fe2Ni5Ir", "space_group": "Pbam", "property": "relaxed structure and formation energy", "method": {"name": "r²SCAN", "program": "dft", "known_error": "On magnetic metals in our tests, it missed measured formation enthalpies by 0.08 eV per atom and volumes by 2% on average. Its competing phases and elements may have used any of our builds. Put on one zero, their energies agreed within 0.13 meV per atom in nine of ten, but about one magnetic run in fifty ended in another state."}, "notes": ["A learned potential took the relaxation's first steps, and DFT finished it. No distortion of lower symmetry was looked for, except any that an order of spins or orbitals brings, so the crystal may be unstable against one.", "The values with spin–orbit coupling rest on a further run, with no atom moved and the spins started along c. All the others leave it out.", "The hull is built from a list of measured and predicted phases of these elements, in the same method. Most of those were relaxed by a learned potential and then loosely by DFT, which in a few left the potential's cell as it was.", "In our tests the cohesive energies of 22 transition metals missed by 0.4 eV per atom on average, and a compound carries its elements' errors in proportion.", "The states at the Fermi level are averaged over about 0.1 eV.", "A label such as Ni1 counts that element's sites, in the structure's order.", "The formation energy is relative to ferromagnetic bcc Fe, ferromagnetic fcc Ni and fcc Ir.", "Our list of phases has no other structure of this formula, so none was compared.", "r²SCAN puts the magnetic metals Cr, Fe and Co too low in energy beside many of their compounds, so one that has been made can seem unstable, most of all where that element is among its competing phases. In our tests, the formation energies of CoSb, Co₂P, Zr₂Co, HfCo₂, FeGe, FeSi and Cr₃Si lay about 0.1 to 0.2 eV per atom above measured ones, but those of Pt's alloys with Cr or Fe (CrPt₃, FePt, FePt₃ and Fe₃Pt) lay about as far below.", "r²SCAN can give a metal moments that are too large, or that the real one lacks, and can choose the wrong order."], "values": {"formation_energy_eV_per_atom": -0.126, "energy_above_hull_meV_per_atom": 1, "cohesive_energy_eV_per_atom": 5.09, "band_gap_eV": 0.0, "states_at_fermi_level_per_eV_per_atom": 0.44, "unenhanced_sommerfeld_coefficient_mJ_per_K2_per_mol_of_atoms": 1.03, "density_g_per_cm3": 10.83, "volume_Å3_per_atom": 11.45, "magnetic_order": "ferromagnetic", "kind_of_order_is_decided_in_this_method": true, "net_moment_μB_per_formula_unit": 10.58, "formation_energy_with_spin_orbit_eV_per_atom": -0.126, "band_gap_with_spin_orbit_eV": 0.0, "states_at_fermi_level_with_spin_orbit_per_eV_per_atom": 0.46, "dimensions_of_bonding": 3, "is_polar": false, "nearest_neighbours_Å": {"Fe–Ni": 2.47, "Ni–Ni": 2.5, "Ni–Ir": 2.54}, "neighbours": {"Fe": "10 Ni at 2.47 to 2.60 Å and 2 Ir at 2.55 Å [cuboctahedron]", "Ni1": "6 Ni at 2.52 Å, 4 Fe at 2.54 Å and 2 Ir at 2.54 Å [cuboctahedron]", "Ni2": "4 Fe (1 at 2.47, 1 at 2.48 and 2 at 2.60 Å), 6 Ni (2 at 2.50, 2 at 2.52 and 2 at 2.53 Å) and 2 Ir at 2.57 Å [cuboctahedron]", "Ni3": "4 Fe (2 at 2.48 and 2 at 2.54 Å), 7 Ni at 2.50 to 2.54 Å and 1 Ir at 2.55 Å [cuboctahedron]", "Ir": "8 Ni (2 at 2.54, 2 at 2.55 and 4 at 2.57 Å) and 4 Fe at 2.55 Å [cuboctahedron]"}, "shortest_distances_of_other_pairs_Å": {"Fe–Fe": 3.54, "Ir–Ir": 3.56}, "lowest_mixture_of_other_formulas": [{"formula": "FeNi3", "space_group": "Pm-3m", "share_of_atoms": 0.833, "formation_energy_eV_per_atom": -0.13, "structure_is_from": "the Materials Project"}, {"formula": "FeIr7", "space_group": "Fm-3m", "share_of_atoms": 0.111, "formation_energy_eV_per_atom": -0.071, "structure_is_from": "Alexandria"}, {"formula": "FeIr", "space_group": "Pm-3m", "share_of_atoms": 0.056, "formation_energy_eV_per_atom": -0.2, "structure_is_by_analogy": true}], "energy_above_that_mixture_meV_per_atom": 1}, "structure": {"cell": {"a": 5.079, "b": 10.142, "c": 3.555}, "sites": [["Fe", "4g", 0.2467, 0.1284, 0], ["Ni", "2b", 0, 0, 0.5], ["Ni", "4g", 0.2407, 0.8719, 0], ["Ni", "4h", 0.0066, 0.2484, 0.5], ["Ir", "2d", 0, 0.5, 0.5]], "relaxed_in": "r²SCAN", "before_relaxation": {"source": "a calculated one from the Alexandria database", "space_group": "Pbam", "cell": {"a": 5.123, "b": 10.221, "c": 3.577}, "sites": [["Fe", "4g", 0.2458, 0.1283, 0], ["Ni", "2b", 0, 0, 0.5], ["Ni", "4g", 0.2422, 0.8726, 0], ["Ni", "4h", 0.0047, 0.2491, 0.5], ["Ir", "2d", 0, 0.5, 0.5]]}}, "run_times": {"relaxation_and_ground_state": ["The learned potential PET-OMat, first guess at the structure, which DFT may not use (16 atoms): 7 s on 4 vCPUs (AMD EPYC).", "r²SCAN single point, 2 runs (16 atoms): 13 s (180 k-points, light settings) and 36 s (60 k-points, spin-polarised) on 4 vCPUs.", "r²SCAN single point, 20 runs (spin-polarised): from 8 s (16 atoms, 180 k-points, light settings) to 2.6 min (32 atoms, 96 k-points, light settings) on 16 vCPUs, summing to 14 min.", "r²SCAN relaxation, 3 runs (spin-polarised): from 18 s (16 atoms, 216 k-points, 5 steps) to 3.2 min (32 atoms, 240 k-points, 5 steps) on 16 vCPUs, summing to 4.7 min.", "r²SCAN single point with band energies (16 atoms, 512 k-points, bands at 228 k-points, spin-polarised): 81 s on 16 vCPUs (Intel Xeon).", "r²SCAN single point with density of states (16 atoms, 96 k-points, 768-point k-mesh for the density of states, spin-polarised): 22 s on 16 vCPUs (AMD EPYC).", "r²SCAN+SOC single point with density of states (16 atoms, 96 k-points, 768-point k-mesh for the density of states): 2.7 min on 16 vCPUs (Intel Xeon).", "Together these used 6.3 vCPU-hours."]}}